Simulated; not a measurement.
{"formula": "Sc3Rh3GeAs2", "space_group": "P-62m", "property": "surface energy and work function", "of": {"face": "(0 0 0 1)", "terminations": ["Sc3Ge, with Rh3As2 at 1.91 Å beneath it as cut", "Rh3As2, with Sc3Ge at 1.91 Å beneath it as cut"]}, "method": {"name": "r²SCAN on a slab", "program": "dft", "known_error": "In our r²SCAN tests, work functions were 0.2 eV too low on average and up to 0.7 (37 faces of 16 crystals), and five elements' mean surface energies within 21% of measurement; compounds' are untested."}, "notes": ["The surface stress is rough: in our test on one face of a metal, it went from 0.8 to 1.9 N/m with the mesh and the thickness.", "The cut breaks 23.5 Sc–Rh (2.94 to 3.09 Å), 15.7 Sc–As (2.77 Å) and 7.8 Rh–Ge (2.52 Å) bonds per nm², for the two new faces together.", "The slab's two sides differ, so its energy and stress are their means, and any pair of numbers is in the order of the terminations.", "The slab is bare and stoichiometric. A learned potential (PET-OMat) chose its cut and starting positions, from which r²SCAN relaxed it, with its middle held. A reconstruction may have been missed, and no other thickness was tried."], "structure": {"cell": {"a": 6.653, "c": 3.83}, "sites": [["Sc", "3f", 0.418, 0, 0], ["Rh", "3g", 0.7536, 0, 0.5], ["Ge", "1a", 0, 0, 0], ["As", "2d", "1/3", "2/3", 0.5]], "relaxed_in": "r²SCAN", "starting_structure": "a calculated one from the Open Quantum Materials Database", "slab": {"atoms": 27, "thickness_A": 11.5, "surface_cell": {"a": 6.65, "b": 6.65, "gamma": 120.0}}}, "values": {"mean_surface_energy_J_per_m2": 2.02, "work_function_eV": [4.01, 5.39], "mean_tensile_surface_stress_averaged_over_directions_N_per_m": 2.1, "outer_atoms_move_out_from_slab_middle_A": [{"Sc": -0.11, "Ge": 0.14}, {"Rh": -0.23, "As": 0.27}]}, "ground_state": {"method": "r²SCAN", "program": "dft", "energy_above_hull_meV_per_atom": 0, "magnetic_order": "none"}, "run_times": {"this_property": ["The learned potential PET-OMat, first guess at the structure, which DFT may not use (9 atoms): 8 s on 4 vCPUs (Intel Xeon).", "The learned potential PET-OMat, screening and relaxations of candidate slabs, 3 runs (at most 112 atoms): from 28 s (1 face) to 4.2 min (11 faces) on 16 vCPUs, summing to 5.5 min.", "r²SCAN relaxation in a fixed cell, 3 runs (cell with vacuum): from 44 s (27 atoms, 60 k-points, 5 steps) to 74 s (45 atoms, 25 k-points, 6 steps) on 16 vCPUs, summing to 2.9 min.", "r²SCAN single point, 3 runs (cell with vacuum): from 21 s (27 atoms, 81 k-points) to 80 s (45 atoms, 64 k-points) on 16 vCPUs (AMD EPYC), summing to 2.4 min.", "r²SCAN single point, 3 runs (9 atoms): from 25 s (1,377 k-points) to 1.9 min (1,664 k-points) on 4 vCPUs (AMD EPYC), summing to 3.8 min.", "Together these used 3.1 vCPU-hours.", "These runs were for 3 cuts of its faces together."]}}